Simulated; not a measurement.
{"formula": "K2NaCrF6", "space_group": "Fm-3m", "property": "electric field gradients and quadrupole couplings", "method": {"name": "r²SCAN+U (U = 1 eV on Cr)", "program": "dft", "known_error": "In our tests on 74 crystals, none a known magnet or with a U, 83 quadrupole couplings lay typically 10% from the measured ones, but small ones can be far off, and in four salts with nearly degenerate d orbitals Fe's Mössbauer splittings were mostly 1.6 to 3 times too large."}, "notes": ["The gradients are for atoms at rest. Vzz is the tensor's principal value of largest size.", "The gradients are those of the magnetic state, whose order, uneven filling of the orbitals or slight distortion can give a site a gradient or an asymmetry that the structure's symmetry forbids. Where it makes a site's atoms differ, the largest is given.", "The remaining notes are on the crystal's structure and ground state.", "In our tests on five chlorides and bromides, the gap in r²SCAN with a U was up to 1.5 eV too narrow. We have tested no fluoride, whose gap may be several eV too narrow.", "r²SCAN+U can choose the wrong magnetic order, or give one to a crystal that really has none."], "caution": "The crystal's structure or ground state is in some doubt; see the notes after the results.", "structure": {"cell": {"a": 8.239}, "sites": [["K", "8c", 0.25, 0.25, 0.25], ["Na", "4a", 0, 0, 0], ["Cr", "4b", 0.5, 0.5, 0.5], ["F", "24e", 0.2682, 0, 0]], "relaxed_in": "r²SCAN+U (U = 1 eV on Cr)", "starting_structure": "a measured one from the Crystallography Open Database"}, "values": {"sites": {"K": {"Vzz_1e21_V_per_m2": 0.0}, "Na": {"Vzz_1e21_V_per_m2": 0.0}, "Cr": {"Vzz_1e21_V_per_m2": 0.0}, "F": {"Vzz_1e21_V_per_m2": 7.27, "asymmetry": 0.0, "Vzz_axis": "along ⟨100⟩ (towards a neighbouring Cr)"}}}, "ground_state": {"method": "r²SCAN+U", "program": "dft", "energy_above_hull_meV_per_atom": 0, "magnetic_order": "ferromagnetic", "kind_of_order_is_decided_in_this_method": false}, "notes_on_the_results": {"notes": ["Among the atoms of F, Vzz lies along 3 different directions.", "By Löwdin's projections, F's p orbital along the axis of Vzz holds 1.83 electrons, and the two across it 1.95 each on average. These counts move charge from anions to cations, so they compare only between sites with like neighbours, and to about 0.03 electron. In our tests an imbalance of under 0.2 electron followed the gradient poorly.", "The remaining notes are on the crystal's structure and ground state.", "The magnetic order is undecided, since the lowest states are too close to rank with confidence.", "The gap depends on the order: in r²SCAN+U and on the same k-points, another state, with opposed spins and no net moment, has a gap that is 0.07 eV wider."]}, "run_times": {"this_property": ["r²SCAN+U single point with electric field gradients (10 atoms, 432 k-points, spin-polarised): 12 s on 4 vCPUs (AMD EPYC).", "r²SCAN+U single point (10 atoms, 432 k-points, spin-polarised): 14 s on 4 vCPUs (AMD EPYC).", "Together these used 1.7 vCPU-minutes."]}}